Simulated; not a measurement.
{"formula": "C16H15F3N2S", "space_group": "P-1", "property": "orbital make-up of the electronic states", "method": {"name": "r²SCAN+rVV10, with Löwdin's projections of the states", "program": "our DFT code", "known_error": "In our tests on 61 crystals, our DFT code and VASP agreed within 0.05 eV on a centre and 1 point on a share nine times in ten, but another choice of orbitals often changes a share by 10 to 60% of itself, and typically moves a centre by 0.1 eV, or by 0.3 for an early metal's d and 0.7 for a metal's p."}, "notes": ["Our DFT code projects the states on free atoms' orbitals, made orthogonal by Löwdin's method, and our own script averages over energy, so counts and shares are approximate.", "A shell's centre is the mean energy of the middle 80% of its filled states, over all its element's atoms, and its marks are the means around their 10% and 90% points. Its count includes its share of the bonds, so a formally empty shell has one too.", "Energies are from the valence-band top, and states are counted down to −12 eV. A shell may have gaps between its marks, so its centre is a mean and needn't be a level. Weight in a distant band can pull a mark far out, and the centre too.", "The shares of the highest filled and the lowest empty state are means over any states that are degenerate with them. Those within 0.3 eV can differ, since a flatter band nearby can outweigh that state.", "The rest of the states lies in shells that aren't named, such as most elements' outer s, or in no orbital, as between the atoms.", "The remaining notes are on the crystal's structure and ground state.", "In a crystal of molecules, the gap in r²SCAN+rVV10 was typically 35 to 45% narrower than by G₀W₀ in our tests."], "caution": "Some of these results are doubtful; see the notes after them.", "structure": {"cell": {"a": 6.509, "b": 6.993, "c": 16.333, "alpha": 76.07, "beta": 82.63, "gamma": 94.58}, "sites": [["C", "2i", 0.0583, 0.2963, 0.2424], ["C", "2i", 0.0166, 0.6351, 0.8338], ["C", "2i", 0.0203, 0.8549, 0.1661], ["C", "2i", 0.0483, 0.8249, 0.2508], ["C", "2i", 0.0697, 0.7345, 0.6798], ["C", "2i", 0.2321, 0.6183, 0.4169], ["C", "2i", 0.2231, 0.5958, 0.8309], ["C", "2i", 0.1907, 0.9144, 0.1013], ["C", "2i", 0.2468, 0.8565, 0.2723], ["C", "2i", 0.2738, 0.8325, 0.3641], ["C", "2i", 0.3066, 0.531, 0.9134], ["C", "2i", 0.2776, 0.6966, 0.6775], ["C", "2i", 0.3538, 0.6234, 0.7539], ["C", "2i", 0.3893, 0.9441, 0.1218], ["C", "2i", 0.4168, 0.9158, 0.2069], ["C", "2i", 0.4217, 0.3236, 0.4303], ["H", "2i", 0.0851, 0.219, 0.6986], ["H", "2i", 0.1348, 0.167, 0.85], ["H", "2i", 0.0116, 0.7906, 0.6202], ["H", "2i", 0.0827, 0.3847, 0.1057], ["H", "2i", 0.0786, 0.5517, 0.4111], ["H", "2i", 0.1661, 0.9163, 0.3944], ["H", "2i", 0.2168, 0.2598, 0.2408], ["H", "2i", 0.2329, 0.6107, 0.4845], ["H", "2i", 0.1676, 0.9375, 0.0352], ["H", "2i", 0.4315, 0.892, 0.3685], ["H", "2i", 0.3797, 0.8868, 0.5593], ["H", "2i", 0.5102, 0.5838, 0.3427], ["H", "2i", 0.4285, 0.055, 0.7772], ["H", "2i", 0.5146, 0.5953, 0.7536], ["H", "2i", 0.477, 1.0082, 0.9282], ["N", "2i", 0.3926, 0.5057, 0.3879], ["N", "2i", 0.4076, 0.7551, 0.598], ["S", "2i", 0.2545, 0.1932, 0.5175], ["F", "2i", 0.2341, 0.3415, 0.956], ["F", "2i", 0.2494, 0.6437, 0.967], ["F", "2i", 0.5157, 0.5423, 0.9023]], "relaxed_in": "r²SCAN+rVV10", "starting_structure": "a measured one from the Crystallography Open Database"}, "values": {"filled_shells": {"C 2p": {"electrons_per_atom": 2.7, "centre_eV": -4.99, "lower_mark_eV": -9.7, "upper_mark_eV": -1.1}, "H 1s": {"electrons_per_atom": 0.7, "centre_eV": -5.85, "lower_mark_eV": -10.0, "upper_mark_eV": -2.9}, "N 2p": {"electrons_per_atom": 3.7, "centre_eV": -5.89, "lower_mark_eV": -10.4, "upper_mark_eV": -0.6}, "S 3p": {"electrons_per_atom": 4.4, "centre_eV": -1.12, "lower_mark_eV": -4.6, "upper_mark_eV": -0.1}, "F 2p": {"electrons_per_atom": 5.1, "centre_eV": -6.2, "lower_mark_eV": -9.7, "upper_mark_eV": -4.4}}, "shares_within_0.3_eV_of_the_valence_band_top_percent": {"S 3p": 62, "C 2p": 20, "N 2p": 15, "H 1s": 1, "the rest": 2}, "shares_within_0.3_eV_of_the_conduction_band_bottom_percent": {"C 2p": 81, "N 2p": 4, "S 3p": 4, "H 1s": 2, "F 2p": 2, "the rest": 7}, "shares_of_the_highest_filled_state_percent": {"S 3p": 71, "N 2p": 14, "C 2p": 12, "H 1s": 1, "the rest": 1}, "shares_of_the_lowest_empty_state_percent": {"C 2p": 71, "N 2p": 10, "S 3p": 7, "H 1s": 3, "F 2p": 1, "the rest": 8}}, "ground_state": {"method": "r²SCAN+rVV10", "program": "our DFT code", "energy_above_hull_meV_per_atom": 226, "magnetic_order": "none"}, "notes_on_the_results": {"notes": ["What a shell has below the lowest energy that is counted, as in the 2s bands of N, O and F, is left out, so its count can be short. That limit may run through a band here, so the marks and centres of H 1s and N 2p may depend on it.", "The remaining notes are on the crystal's structure and ground state.", "The crystal's relaxation moved far from the starting structure.", "Its volume ends 10% smaller and its cell's a ends 7% shorter than in the measured structure from which it began. The calculation leaves out thermal and zero-point expansion."]}, "run_times": {"this_property": ["Our DFT code, r²SCAN+rVV10 single point with density of states (74 atoms, 48 k-points, 288-point k-mesh for the density of states): 4.8 min on 16 vCPUs (Intel Xeon)."]}}